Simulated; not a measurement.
{"formula": "RbMgMnBr5", "space_group": "C2/c", "property": "magnetic ordering temperature, exchange couplings and magnons", "method": {"name": "r²SCAN+U+rVV10 (U = 1.7 eV on Mn) fit to collinear orders' energies, with a classical Monte Carlo", "program": "The DFT code and UppASD 6.0.2", "known_error": "On oxides and fluorides with a U it was mostly too low, and came within a quarter of the measured ordering temperature for 7 of 9 in our first test but only 1 of 11 in a second, where it gave 0.1 to 2 times the measured one, and it was far too high for a ferromagnetic iodide."}, "notes": ["The couplings are from the energies of collinear orders, with the relaxed crystal held. 15 runs were made, in cells of up to 32 atoms. The k-meshes have 12 to 27 points.", "The magnons are from linear spin-wave theory without anisotropy.", "The Curie–Weiss temperature is much rougher than an ordering temperature, and can have the wrong sign where couplings compete.", "A coupling's neighbours are the number of such pairs that an atom of its first site has, on average.", "With the same couplings, quantum spins S would have mean-field and Curie–Weiss temperatures (S + 1)/S times as large as these classical ones.", "With a U the couplings and magnons may still be too strong. Classical spins order too low, which can hide that in the temperature.", "The remaining notes are on the crystal's structure and ground state.", "In our tests on five chlorides and bromides, the gap in r²SCAN with a U was up to 1.5 eV too narrow.", "r²SCAN+U+rVV10 can choose the wrong magnetic order, or give one to a crystal that really has none."], "caution": "Some of these results are doubtful; see the notes after them.", "values": {"neel_temperature_K": 2.6, "mean_field_temperature_K": 3.4, "curie_weiss_temperature_K": -3.4, "model_keeps_the_order": true, "magnon_bandwidth_meV": 0.35, "fastest_magnon_speed_km_per_s": 0.27, "slowest_magnon_speed_km_per_s": 0.14, "mean_spins_with_what_they_induce_μB": {"Mn": 5.0}, "chief_couplings": [{"pair": "Mn–Mn", "distance_Å": 5.58, "neighbours": 2, "spins": "opposed", "J_meV": -0.09}, {"pair": "Mn–Mn", "distance_Å": 7.64, "neighbours": 4, "spins": "opposed", "J_meV": -0.15}, {"pair": "Mn–Mn", "distance_Å": 7.88, "neighbours": 2, "spins": "opposed", "J_meV": -0.05}]}, "structure": {"cell": {"a": 9.1, "b": 12.28, "c": 9.676, "beta": 110.63}, "sites": [["Rb", "4e", 0, 0.3466, 0.25], ["Mg", "4a", 0, 0, 0], ["Mn", "4e", 0, 0.6857, 0.25], ["Br", "4e", 0, 0.0711, 0.25], ["Br", "8f", 0.115, 0.1985, 0.601], ["Br", "8f", 0.1932, 0.4289, 0.9494]], "relaxed_in": "r²SCAN+U+rVV10 (U = 1.7 eV on Mn)", "starting_structure": "a calculated one from the Alexandria database"}, "ground_state": {"method": "r²SCAN+U+rVV10", "program": "dft", "energy_above_hull_meV_per_atom": 59, "magnetic_order": "antiferromagnetic"}, "notes_on_the_results": {"notes": ["They are fitted to E = −Σ J e·e over pairs of unit vectors, so a positive J favours parallel spins. There are 6 couplings, out to 9.1 Å, which take in those of longer bonds. Of the couplings, 3 are too small to tell from none, and taken as none. The fit misses the energies by 0.03 meV per spin, where those energies span 0.89 meV per spin. So large a misfit could hide weak couplings that matter, so the results are rough.", "All of one atom's couplings add up to: Mn +0.88 meV. In such a sum each counts as positive where it favours this order. In the model, parallel spins lie 0.88 meV per spin above this order, with the structure held.", "In the model this order is stable against every small turn, so no spiral, canting or other order lies lower."]}, "run_times": {"this_property": ["r²SCAN+U+rVV10 single point, 15 runs (spin-polarised): from 9 s (16 atoms, 3×3×3 k-mesh) to 49 s (32 atoms, 12 k-points) on 16 vCPUs (Intel Xeon), summing to 6.1 min.", "UppASD, classical Heisenberg Monte Carlo temperature scan with the model's ground state and spin waves (4 spins and 16 couplings per cell, supercells of some thousands of spins): 23 s on 16 vCPUs (AMD EPYC).", "Together these used 1.7 vCPU-hours."]}}